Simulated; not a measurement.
{"step": "BOC(CH3)(CHC(CH3)(O))* → acac* + B*", "abbreviations": {"acac": "acetylacetonate, C5H7O2"}, "face": "Rh(100)", "about": "Part of a network of reactions for the thermal atomic layer deposition of Rh on itself. The slab was cut from the crystal at rev-vdW-DF2's lattice (a = 3.811 Å), and is 7.6 Å thick, with its lowest 60% of atoms held. In rev-vdW-DF2 its surface energy is 14% above that of the lowest face that was tried, (111). In rev-vdW-DF2's tests of this slab with Cl, CO and an adatom, a finer k-mesh than the energies' moved an energy of adsorption by up to 0.01 eV (0.6%), a wider cell (where the site was the same) by 0.007 eV (0.4%), and more held layers by 0.02 eV (1.1%), where the percentages are of those energies' mean size.", "method": "Plane-wave PAW DFT in our DFT code. rev-vdW-DF2 made the structures and vibrations, from starts that learned potentials proposed, and r²SCAN+rVV10, optB88-vdW and RPBE are single points on those structures. optB88-vdW is close kin to rev-vdW-DF2, so their agreement shows little, and RPBE has no dispersion, so it binds large fragments too weakly. A star marks what is adsorbed. Each fragment is alone in its cell on a clean face, where a film that grows is crowded and rough. Energies are electronic, with no zero-point energy unless they say so. The slab is Rh80, with its lowest 48 atoms held, in a cell of 1.16 nm² by 25 Å, with a dipole correction. Its k-mesh is 2×2 shifted for structures and 3×3 for energies, which are extrapolated from a Gaussian smearing of 0.2 eV. Each energy had a search for lower electronic states. rev-vdW-DF2's also tested for a magnet, and the other methods have spin only where it found one. Wavenumbers are with the slab held still, so by the reduced mass the stretch of a bond to one of its atoms is too low, by up to about half where that atom is much the lighter. Reactants and products are each at their lowest found, and apart, from runs that aren't among those timed here. Atoms count as bonded within 1.22 times the sum of their covalent radii plus 0.1 Å, and hollows of different stacking aren't told apart.", "search": "The learned potential PET-MAD began 18 scans and 40 guesses with the bonds half made, and refined the lowest, which it also tried at 24 other places. Another learned potential climbed from 32 copies of the lowest tops. DFT tried 4 of the lowest paths, and a lower one may exist. Moves between sites and conformers are taken to be faster than the step. One calculator jumped between all these structures, which is the likely cause of any warning on its trajectory's energy.", "known_errors": ["Against 15 barriers of small molecules on Ru, Rh, Ir and NiAl, derived from measurements (three are those of functionals that match molecular beams, one of them RPBE), the mean absolute error was 0.41 eV (46% of the mean size) in rev-vdW-DF2, 0.50 (55%) in r²SCAN+rVV10, 0.35 (39%) in optB88-vdW and 0.16 (18%) in RPBE. On average rev-vdW-DF2 put the 7 from the gas 0.56 eV (77%) too low, the 5 splittings on the surface 0.29 eV (31%) too low and the 3 recombinations 0.28 eV (22%) too high. In rev-vdW-DF2, 29 differences between them of over 0.2 eV (0.87 on average) were 58% off, and 86% had the right sign. So rev-vdW-DF2 missed our pass mark (0.2 eV and 25%, with differences under 50% off and 85% right in sign). RPBE met it. Trends between faces are barely tested. No measured case had a halogen, a precursor or a large ligand, or was on Mo or a silicide.", "A random 162 steps were searched again on PET-MAD alone, about three times as hard and from another seed. In rev-vdW-DF2 its top was over 0.1 eV lower (about 14% of a typical barrier) in 24, and that much higher in 11. Only 10 of the lower ones were converged saddles that lead to the products, and those were at most 0.5 eV lower.", "As a test of the program alone, VASP made r²SCAN+rVV10 single points on the same structures for 1099 steps of smaller fragments without spin. Its barriers differed from our DFT code's by a mean 0.004 eV (0.6% of their mean size), and by at most 0.03."], "outcome": "The top is a saddle that was converged on DFT's forces, with a negative curvature along its mode. DFT relaxations from its two sides gave the structures before and after it. Those could stop at 0.05 eV/Å, so either may be a shelf and no true minimum.", "top_above_the_reactants_eV": {"rev-vdW-DF2": 1.14, "r²SCAN+rVV10": 1.12, "optB88-vdW": 1.16, "RPBE": 1.16, "range": "0.04 eV, 3% of their mean size (0.04 eV without RPBE)"}, "reaction_energy_eV": {"rev-vdW-DF2": 0.23, "r²SCAN+rVV10": 0.09, "optB88-vdW": 0.25, "RPBE": 0.21, "range": "0.16 eV, 82% of their mean size (0.16 eV without RPBE)", "signs": "agree"}, "rates": {"about": "By transition-state theory, at kT/h over the highest in free energy of the top and the two sides, with no tunnelling, diffusion or count of equivalent paths. Where two fragments meet, a constant is per site, and is to be multiplied by both coverages. The adsorbate's atoms vibrate harmonically on a rigid slab, with imaginary modes and those under 50 cm⁻¹ raised to that, which understates the entropy of what is loosely bound.", "°C": [200, 300, 400], "forward": {"rev-vdW-DF2_zero_point_change_to_the_top_eV": -0.04, "rev-vdW-DF2_prefactor_over_the_top_at_300_°C_per_s": "8.8e+12", "log10_rate_constant_per_s": {"rev-vdW-DF2": [1.2, 3.3, 4.7], "r²SCAN+rVV10": [1.4, 3.5, 4.9], "optB88-vdW": [1.0, 3.1, 4.6], "RPBE": [1.0, 3.1, 4.6], "range": [0.4, 0.4, 0.3], "range_without_RPBE": [0.4, 0.4, 0.3]}}, "backward": {"rev-vdW-DF2_zero_point_change_to_the_top_eV": -0.03, "rev-vdW-DF2_prefactor_over_the_top_at_300_°C_per_s": "7.2e+12", "log10_rate_constant_per_s": {"rev-vdW-DF2": [3.4, 5.0, 6.2], "r²SCAN+rVV10": [2.2, 4.1, 5.4], "optB88-vdW": [3.4, 5.1, 6.3], "RPBE": [3.0, 4.8, 6.0], "range": [1.2, 1.0, 0.9], "range_without_RPBE": [1.2, 1.0, 0.9]}}}, "in_rev-vdW-DF2": {"apart": {"BOC(CH3)(CHC(CH3)(O))*": "B to 4 Rh; C to 1 Rh (×2); C to 2 Rh; O to 1 Rh", "B*": "B to 5 Rh", "acac*": "C to 1 Rh (×2); O to 1 Rh (×2); C to 2 Rh"}, "along_the_path": {"before": {"eV_against_the_top_on_the_structures_mesh": -1.11, "parting_B1–O2_Å": 1.4, "bonded": "B to 4 Rh; C to 1 Rh (×2); C to 2 Rh; O to 1 Rh"}, "top": {"eV_against_the_top_on_the_structures_mesh": 0.0, "parting_B1–O2_Å": 2.08, "bonded": "B to 5 Rh; O to 1 Rh (×2); C to 1 Rh (×3)"}, "after": {"eV_against_the_top_on_the_structures_mesh": -0.58, "parting_B1–O2_Å": 3.15, "bonded": "B to 5 Rh; O to 2 Rh (×2); C to 1 Rh (×3)"}}, "at_the_top": {"bonds_to_the_slab_Å": {"B1–Rh(s)": [2.02, 2.04, 2.05, 2.09, 2.32], "O2–Rh(s)": [2.18], "C3–Rh(s)": [2.13], "C8–Rh(s)": [2.18], "C10–Rh(s)": [2.25], "O15–Rh(s)": [2.06]}, "own_bonds_Å": {"O2–C3": 1.36, "C3–C4": 1.51, "C3–C8": 1.48, "C8–C10": 1.45, "C10–C11": 1.51, "C10–O15": 1.33}, "bader_charge_e": -0.39, "bader_charges_e": {"B1": 0.34, "O2": -0.97, "C3": 0.52, "C4": 0.02, "C8": -0.11, "C10": 0.6, "C11": 0.02, "O15": -1.02}, "work_function_eV": {"clean": 5.37, "with_it": 4.93}, "d_band_centre_of_the_bonded_atoms_when_clean_eV": -1.78, "largest_move_of_a_slab_atom_Å": 0.25, "wavenumbers_cm-1": "247i 58 100 133 150 184 192 201 214 283 285 307 358 432 455 506 547 559 573 579 751 837 869 941 975 979 989 1101 1153 1191 1260 1334 1336 1349 1403 1409 1413 1415 2904 2912 2955 2970 2990 3014 3033", "structure_Å": "B1 0.00 0.00 0.49; O2 -1.29 -0.33 2.10; C3 -1.78 0.94 2.11; C4 -1.03 1.88 3.04; H5 -1.38 2.91 2.93; H6 0.05 1.82 2.84; H7 -1.21 1.55 4.08; C8 -3.25 1.03 2.07; H9 -3.74 0.11 2.41; C10 -4.08 2.22 2.17; C11 -5.39 2.13 2.90; H12 -5.82 1.11 2.88; H13 -5.22 2.42 3.96; H14 -6.12 2.84 2.48; O15 -3.61 3.45 1.99; Rh(s) -0.02 0.03 -1.83; Rh(s) 1.42 -1.39 0.09; Rh(s) 1.38 1.44 0.07; Rh(s) -1.47 -1.40 0.21; Rh(s) -1.43 1.47 0.08; Rh(s) -4.11 1.35 0.10; Rh(s) -4.05 4.08 0.09"}}, "run_times": ["a search for a fragment's poses with the learned potential PET-MAD (95 atoms): 648 s on 16 vCPUs (Intel Xeon).", "a search for a step's saddles with the learned potential PET-MAD (95 atoms): 1,880 s on 16 vCPUs (Intel Xeon).", "rev-vdW-DF2 search for a saddle and its ends in our DFT code, with the learned potential PET-MAD choosing the steps, 2 runs (95 atoms): 773 to 1,588 s each on 16 vCPUs (Intel Xeon).", "rev-vdW-DF2 relaxation of a slab in our DFT code (80 atoms): 67 s on 16 vCPUs (Intel Xeon).", "rev-vdW-DF2 single point on a slab in our DFT code, with a search for lower electronic states, 3 runs (80 to 95 atoms): 36 to 1,497 s each on 16 vCPUs (AMD EPYC, Intel Xeon).", "r²SCAN+rVV10 single point on a slab in our DFT code, with a search for lower electronic states, 2 runs (80 to 95 atoms): 157 to 298 s each on 16 vCPUs (AMD EPYC).", "optB88-vdW single point on a slab in our DFT code, with a search for lower electronic states, 2 runs (80 to 95 atoms): 129 to 131 s each on 16 vCPUs (Intel Xeon).", "RPBE single point on a slab in our DFT code, with a search for lower electronic states, 2 runs (80 to 95 atoms): 76 to 153 s each on 16 vCPUs (Intel Xeon).", "searches for saddles and their ends with a learned potential, and not DFT (95 atoms): 25 s on one shared H100.", "rev-vdW-DF2 force constants of an adsorbate by finite differences in our DFT code, 3 runs (95 atoms): 1,381 to 2,269 s each on 16 vCPUs (Intel Xeon)."]}